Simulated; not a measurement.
{"series": "the step H in the N vacancy → the vacancy + H on a nearby anion, in a cell of charge +2, at the N vacancy of GaN in a stack of Al₀.₂₅Ga₀.₇₅N on GaN(0001), by its depth at interface 1, the Ga face, (0001), of GaN under Al₀.₂₅Ga₀.₇₅N", "what_changes": "its depth, and with it the local bonds and strain, which differ from site to site", "about": "These values are gathered from the members' own records, and the series may have further members that aren't given here. A pair of members is compared in the methods that have both. The methods disagree on it if two put it in opposite orders, each by more than any stated margin, and it's otherwise too close to tell if one is within that margin. Signs are counted likewise. A percentage is null where the mean size is within the margin. Agreement between methods doesn't show that they're right.", "quantities": [{"quantity": "the barrier from the start, in eV", "methods_and_checks": ["Plane-wave PAW DFT, with waves that fade out about a cutoff of 510 eV and end at 561, the one k-point (¼, ¼, ¼) and 0.01 eV of Gaussian smearing. A learned potential proposed each route, and r²SCAN and HSE06 each relaxed its ends and its elastic band, unless a member's note says otherwise. The other hybrids are single points on HSE06's path, and the other functionals on r²SCAN's. Each member has its own lowest route, so the partner atoms can differ, as well as what the series changes. A route has a start and an end. Each is this route's own local minimum, with the reactants or the products side by side, and their lowest form can lie well under it. Against 10 measured activation energies of H₂'s reaction with dangling bonds and of the H's loss, with zero-point terms, HSE06 was 0.35 eV off on average (16% of their size). That missed our marks, but beat predicting no change between like cases. The others' mean misses were: HISS 0.36 eV (17%), r²SCAN 0.39 eV (18%). At the Si and Ge of a channel, its barriers counted from H₂ in the gas were on average 0.33 eV too low (21%), and its energies to free an H atom 0.48 eV too high (18%). Some of the measured barriers count from H₂ dissolved in the oxide, which could move that first error by 0.1 eV (6%) either way. Those are all in Si, SiGe, SiC or SiO₂, and no other material's, passivant's or step's energy was checked."], "members": [{"member": "at a depth of 1.6 Å (N133, which was bonded to four Ga)", "note": "In HSE06 the program warned that an end may lie above its minimum, which would make the barrier from it too low.", "HSE06": 2.34, "HISS": 2.61, "r²SCAN": 2.28}, {"member": "at a depth of 4.2 Å (N97, which was bonded to four Ga)", "note": "In r²SCAN another route's end, with the products placed otherwise, lies 0.58 eV under this one's, so the barrier from there is that much higher.", "HSE06": 2.4, "HISS": 2.67, "r²SCAN": 2.31}, {"member": "at a depth of 6.8 Å (N69, which was bonded to four Ga)", "note": "In r²SCAN another route's end, with the products placed otherwise, lies 0.56 eV under this one's, so the barrier from there is that much higher.", "HSE06": 2.4, "HISS": 2.67, "r²SCAN": 2.3}], "agreement": {"margin": 0.05, "all methods": {"on_each_member's_sign": {"agree": 3, "disagree": 0}, "on_each_pair's_order": {"agree": 0, "disagree": 0, "too_close_to_tell": 3}}, "HISS against HSE06": {"on_each_member's_sign": {"agree": 3, "disagree": 0}, "on_each_pair's_order": {"agree": 2, "disagree": 0, "too_close_to_tell": 1}, "mean_difference": 0.27, "mean_absolute_difference_as_percent_of_the_mean_size": 11.3, "mean_absolute_difference_in_changes_between_members_as_percent_of_their_mean_size": null}, "r²SCAN against HSE06": {"on_each_member's_sign": {"agree": 3, "disagree": 0}, "on_each_pair's_order": {"agree": 0, "disagree": 0, "too_close_to_tell": 3}, "mean_difference": -0.0833, "mean_absolute_difference_as_percent_of_the_mean_size": 3.5, "mean_absolute_difference_in_changes_between_members_as_percent_of_their_mean_size": null}}}, {"quantity": "the reverse barrier, in eV", "methods_and_checks": ["Plane-wave PAW DFT, with waves that fade out about a cutoff of 510 eV and end at 561, the one k-point (¼, ¼, ¼) and 0.01 eV of Gaussian smearing. A learned potential proposed each route, and r²SCAN and HSE06 each relaxed its ends and its elastic band, unless a member's note says otherwise. The other hybrids are single points on HSE06's path, and the other functionals on r²SCAN's. Each member has its own lowest route, so the partner atoms can differ, as well as what the series changes. A route has a start and an end. Each is this route's own local minimum, with the reactants or the products side by side, and their lowest form can lie well under it. Against 10 measured activation energies of H₂'s reaction with dangling bonds and of the H's loss, with zero-point terms, HSE06 was 0.35 eV off on average (16% of their size). That missed our marks, but beat predicting no change between like cases. The others' mean misses were: HISS 0.36 eV (17%), r²SCAN 0.39 eV (18%). At the Si and Ge of a channel, its barriers counted from H₂ in the gas were on average 0.33 eV too low (21%), and its energies to free an H atom 0.48 eV too high (18%). Some of the measured barriers count from H₂ dissolved in the oxide, which could move that first error by 0.1 eV (6%) either way. Those are all in Si, SiGe, SiC or SiO₂, and no other material's, passivant's or step's energy was checked."], "members": [{"member": "at a depth of 1.6 Å (N133, which was bonded to four Ga)", "note": "In HSE06 the program warned that an end may lie above its minimum, which would make the barrier from it too low.", "HSE06": 0.99, "HISS": 1.08, "r²SCAN": 0.88}, {"member": "at a depth of 4.2 Å (N97, which was bonded to four Ga)", "note": "In r²SCAN another route's end, with the products placed otherwise, lies 0.58 eV under this one's, so the barrier from there is that much higher.", "HSE06": 0.91, "HISS": 0.99, "r²SCAN": 0.77}, {"member": "at a depth of 6.8 Å (N69, which was bonded to four Ga)", "note": "In r²SCAN another route's end, with the products placed otherwise, lies 0.56 eV under this one's, so the barrier from there is that much higher.", "HSE06": 0.91, "HISS": 0.99, "r²SCAN": 0.77}], "agreement": {"margin": 0.05, "all methods": {"on_each_member's_sign": {"agree": 3, "disagree": 0}, "on_each_pair's_order": {"agree": 2, "disagree": 0, "too_close_to_tell": 1}}, "HISS against HSE06": {"on_each_member's_sign": {"agree": 3, "disagree": 0}, "on_each_pair's_order": {"agree": 2, "disagree": 0, "too_close_to_tell": 1}, "mean_difference": 0.0833, "mean_absolute_difference_as_percent_of_the_mean_size": 8.9, "mean_absolute_difference_in_changes_between_members_as_percent_of_their_mean_size": 12.5}, "r²SCAN against HSE06": {"on_each_member's_sign": {"agree": 3, "disagree": 0}, "on_each_pair's_order": {"agree": 2, "disagree": 0, "too_close_to_tell": 1}, "mean_difference": -0.13, "mean_absolute_difference_as_percent_of_the_mean_size": 13.9, "mean_absolute_difference_in_changes_between_members_as_percent_of_their_mean_size": 37.5}}}, {"quantity": "the reaction energy, in eV", "methods_and_checks": ["Plane-wave PAW DFT, with waves that fade out about a cutoff of 510 eV and end at 561, the one k-point (¼, ¼, ¼) and 0.01 eV of Gaussian smearing. A learned potential proposed each route, and r²SCAN and HSE06 each relaxed its ends and its elastic band, unless a member's note says otherwise. The other hybrids are single points on HSE06's path, and the other functionals on r²SCAN's. Each member has its own lowest route, so the partner atoms can differ, as well as what the series changes. A route has a start and an end. Each is this route's own local minimum, with the reactants or the products side by side, and their lowest form can lie well under it. Against 10 measured activation energies of H₂'s reaction with dangling bonds and of the H's loss, with zero-point terms, HSE06 was 0.35 eV off on average (16% of their size). That missed our marks, but beat predicting no change between like cases. The others' mean misses were: HISS 0.36 eV (17%), r²SCAN 0.39 eV (18%). At the Si and Ge of a channel, its barriers counted from H₂ in the gas were on average 0.33 eV too low (21%), and its energies to free an H atom 0.48 eV too high (18%). Some of the measured barriers count from H₂ dissolved in the oxide, which could move that first error by 0.1 eV (6%) either way. Those are all in Si, SiGe, SiC or SiO₂, and no other material's, passivant's or step's energy was checked."], "members": [{"member": "at a depth of 1.6 Å (N133, which was bonded to four Ga)", "note": "In HSE06 the program warned that an end may lie above its minimum, which would make the barrier from it too low.", "HSE06": 1.35, "HISS": 1.54, "r²SCAN": 1.4}, {"member": "at a depth of 4.2 Å (N97, which was bonded to four Ga)", "note": "In r²SCAN another route's end, with the products placed otherwise, lies 0.58 eV under this one's, so the barrier from there is that much higher.", "HSE06": 1.49, "HISS": 1.68, "r²SCAN": 1.53}, {"member": "at a depth of 6.8 Å (N69, which was bonded to four Ga)", "note": "In r²SCAN another route's end, with the products placed otherwise, lies 0.56 eV under this one's, so the barrier from there is that much higher.", "HSE06": 1.48, "HISS": 1.68, "r²SCAN": 1.53}], "agreement": {"margin": 0.05, "all methods": {"on_each_member's_sign": {"agree": 3, "disagree": 0}, "on_each_pair's_order": {"agree": 2, "disagree": 0, "too_close_to_tell": 1}}, "HISS against HSE06": {"on_each_member's_sign": {"agree": 3, "disagree": 0}, "on_each_pair's_order": {"agree": 2, "disagree": 0, "too_close_to_tell": 1}, "mean_difference": 0.193, "mean_absolute_difference_as_percent_of_the_mean_size": 13.4, "mean_absolute_difference_in_changes_between_members_as_percent_of_their_mean_size": 7.1}, "r²SCAN against HSE06": {"on_each_member's_sign": {"agree": 3, "disagree": 0}, "on_each_pair's_order": {"agree": 2, "disagree": 0, "too_close_to_tell": 1}, "mean_difference": 0.0467, "mean_absolute_difference_as_percent_of_the_mean_size": 3.2, "mean_absolute_difference_in_changes_between_members_as_percent_of_their_mean_size": 7.1}}}]}